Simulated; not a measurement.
{"fragment": "HCl", "formula": "HCl", "covered_by": "Cl*, 14 in the cell, or 8.9 a nm²", "face": "IrSi(011)", "about": "Part of a network of reactions for the thermal atomic layer deposition of IrSi on itself. The slab was cut from the crystal at rev-vdW-DF2's lattice (a = 5.556, b = 3.295, c = 6.265 Å), and is 7.4 Å thick, with its lowest 50% of atoms held and Si outermost. In rev-vdW-DF2 it had the lowest surface energy, by only 1 to 3%, of 38 endings of 9 low-index faces that aren't polar, each in its smallest cell, at chemical potentials midway between those of the film's equilibria with its two neighbouring solids. In rev-vdW-DF2's tests of this slab with Cl, CO and an adatom, a finer k-mesh than the energies' moved an energy of adsorption by up to 0.03 eV (1.6%), and more held layers by 0.07 eV (4.1%), where the percentages are of those energies' mean size.", "method": "Plane-wave PAW DFT in our DFT code. rev-vdW-DF2 made the structures and vibrations, from starts that learned potentials proposed, and r²SCAN+rVV10, optB88-vdW and RPBE are single points on those structures. optB88-vdW is close kin to rev-vdW-DF2, so their agreement shows little. RPBE has no dispersion, so it binds large fragments too weakly, to the slab and to each other. A star marks what is adsorbed. Energies are electronic, with no zero-point energy unless they say so. PET-MAD ran with D3 dispersion. The slab is Ir48Si48, with its lowest 48 atoms held, in a cell of 1.57 nm² by 25 Å, with a dipole correction. Its k-mesh is 2×2 shifted for structures and 2×2 shifted for energies, which are extrapolated from a Gaussian smearing of 0.2 eV. Each energy had a search for lower electronic states. rev-vdW-DF2's also tested for a magnet, and the other methods have spin only where it found one. In a bond or a structure the slab's atoms are marked (s) and the layer's (l), and z is from the slab's highest atom under the layer alone. Atoms count as bonded within 1.22 times the sum of their covalent radii plus 0.1 Å, and hollows of different stacking aren't told apart. Wavenumbers are with the slab held still, so by the reduced mass the stretch of a bond to one of its atoms is too low, by up to about half where that atom is much the lighter. The layer is held still too, so the stretch of a heavy atom's bond to one of its light atoms can be several times too low. The layer's copies are spectators, and whatever the equation names is added to them. Every structure has that same count, which stay whole on the slab but are arranged anew, and its energy is taken against the layer alone, as its own search arranged it, which needn't be the lowest way. What is added can squeeze the spectators into the rest of a small cell, which can cost more than on a wide face at this coverage. Only a metal atom that is added, bare or in a complex, may bond to spectators, and not if one of its ligands is their like. Any other bond to one counts as another species, and so as another step. Whether such a layer would form, or last at a process's temperature, isn't tested here.", "the_layer_alone_in_rev-vdW-DF2": {"copies_by_their_bonds": {"Cl to 1 Si": 8, "Cl to 2 Ir": 6}}, "known_errors": ["Against 9 binding energies of H, O and small molecules on Ru, Rh and Ir, derived from measurements, the mean absolute error was 0.33 eV (29% of the mean size) in rev-vdW-DF2, 0.49 (43%) in r²SCAN+rVV10, 0.33 (29%) in optB88-vdW and 0.29 (25%) in RPBE. In rev-vdW-DF2, all of them were too strong. RPBE's error is mostly that of NH₃ and two alkanes, which it binds too weakly or not at all. In rev-vdW-DF2, 7 differences between them of over 0.2 eV (0.61 on average) were 25% off, and 100% had the right sign. So rev-vdW-DF2 missed our pass mark (0.2 eV and 25%, with differences under 50% off and 85% right in sign). Trends between faces are barely tested. No measured case had a halogen, a precursor or a large ligand, or was on Mo or a compound.", "That check is of clean faces. Among spectators only two values were checked, water's binding among O on Ru and CO's barrier to burning among O on Rh (with 0.44 of a layer, against the measured 0.5), and the mean absolute error was 0.18 eV (20% of the mean size) in rev-vdW-DF2, 0.33 (37%) in r²SCAN+rVV10, 0.18 (21%) in optB88-vdW and 0.27 (30%) in RPBE. These are too few for a pass.", "A lower arrangement may exist. A fragment that is no step's reactant has seldom had such a start.", "Of 161 random states and tops on covered faces, a search twice as long from another seed found one lower by over 0.1 eV for 29 (18%), by 1.12 eV at most, and only a higher one for 25. It found one for 1 of the 2 that had none.", "In 14 random cases with no spin in the narrower cells, VASP's r²SCAN+rVV10 gave the saddles' heights over their two ends within 0.008 eV of this program's on average (1.0% of their mean size), and 0.04 eV at worst."], "search": "The learned potential PET-MAD relaxed 64 starts, and then 32 changes to the lowest. Some were set aside, as it bonded to a spectator (18 starts); it broke up (4 starts). Another learned potential relaxed the lowest again. DFT relaxed 5 of the proposed structures.", "reaction": "HCl(g) → HCl*", "its_energy_eV": {"covered": {"rev-vdW-DF2": -0.18, "r²SCAN+rVV10": -0.19, "optB88-vdW": -0.23, "RPBE": 0.05, "range": "0.28 eV, 172% of their mean size (0.05 eV without RPBE)", "signs": "differ, but only by RPBE's"}, "clean": {"rev-vdW-DF2": -0.34, "r²SCAN+rVV10": -0.39, "optB88-vdW": -0.36, "RPBE": 0.0}}, "rise_from_the_clean_face_eV": {"rev-vdW-DF2": 0.16, "r²SCAN+rVV10": 0.2, "optB88-vdW": 0.13, "RPBE": 0.05, "range": "0.15 eV, 111% of their mean size (0.07 eV without RPBE)", "signs": "agree"}, "in_rev-vdW-DF2": {"bonded": "it lies clear of the slab", "bonded_on_the_clean_face": "no bond to the slab", "bonds_to_the_slab_Å": "none, and the nearest contact is 3.96 Å", "own_bonds_Å": {"Cl1–H2": 1.3}, "bader_charge_e": -0.01, "bader_charges_e": {"Cl1": -0.3, "H2": 0.28}, "work_function_eV": {"the_layer_alone": 5.97, "with_it": 6.2}, "wavenumbers_cm-1": "10 44 56 176 203 2761", "to_the_nearest_spectators_Å": ["H2–Cl(l) 2.50", "H2–Cl(l) 3.03", "H2–Cl(l) 3.15"], "structure_Å": "Cl1 0.00 0.00 4.48; H2 0.57 -0.53 3.45; Cl(l) 2.31 -1.66 2.04; Cl(l) 1.10 1.12 0.97; Cl(l) -1.08 -1.67 1.03"}, "run_times": ["a search for a fragment's layers with the learned potential PET-MAD (120 atoms): 4,595 s on 16 vCPUs (AMD EPYC).", "anneals by molecular dynamics, and relaxations with a learned potential, and not DFT (110 atoms): 106 s on one shared H100.", "relaxations with a learned potential, and not DFT, 2 runs (110 to 112 atoms): 1 s each on one shared H100.", "rev-vdW-DF2 relaxation of a slab in our DFT code, 9 runs (110 to 112 atoms): 101 to 331 s each on 16 vCPUs (AMD EPYC, Intel Xeon).", "rev-vdW-DF2 single point on a slab in our DFT code, with a search for lower electronic states, 4 runs (110 to 112 atoms): 48 to 576 s each on 16 vCPUs (AMD EPYC, Intel Xeon).", "a search for a fragment's poses with the learned potential PET-MAD (98 atoms): 233 s on 16 vCPUs (Intel Xeon).", "a search for a fragment's poses among spectators with the learned potential PET-MAD (112 atoms): 273 s on 16 vCPUs (AMD EPYC).", "r²SCAN+rVV10 single point on a slab in our DFT code, with a search for lower electronic states, 2 runs (110 to 112 atoms): 214 to 424 s each on 16 vCPUs (AMD EPYC, Intel Xeon).", "optB88-vdW single point on a slab in our DFT code, with a search for lower electronic states, 2 runs (110 to 112 atoms): 41 to 231 s each on 16 vCPUs (AMD EPYC, Intel Xeon).", "RPBE single point on a slab in our DFT code, with a search for lower electronic states, 2 runs (110 to 112 atoms): 31 to 41 s each on 16 vCPUs (AMD EPYC).", "rev-vdW-DF2 force constants of an adsorbate by finite differences in our DFT code (112 atoms): 194 s on 16 vCPUs (AMD EPYC)."]}